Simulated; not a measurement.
{"material": "amorphous SiO₂/largely crystalline HfO₂ with an oxide layer of 50% In and 50% Li", "family": "dipole layers between amorphous silica and largely crystalline hafnia", "design": {"dopant": "Li", "codopant": "In", "share": 50}, "added_cations_1e14_per_cm2": {"In": 3.63, "Li": 3.63}, "method": "Learned potentials made this structure. NEP89 quenched the two films, and PET-MAD relaxed them, and then, with every mass set to 25 u, melted the middle of the stack at 5000 K, held it at 3200 K for 4.5 ps, cooled it to 1400 K in 9 ps and then to 100 K, and relaxed it. r²SCAN at 500 eV (PAW, Γ point, dipole correction) then relaxed it for up to 12 steps, towards 0.12 eV/Å. Atoms tagged 0 stayed where the potentials put them, and those tagged 2 moved as one body. The undoped stacks' and crystalline oxides' values were calculated beforehand in the DFT code, with the same PAW files. A threshold shift is the vacuum step of a blank, which is the same stack with a layer of HfO₂, less this stack's.", "check_against_measurements": "This method missed its check: for six elements, differences between mean shifts were 0.32 V off, where 0.25 was allowed and predicting no change gives 0.44. That supports a large change's direction, and not its size. The other quantities are unchecked. No measured shift was compared for In. No measured shift was compared for Li.", "limits": "There is no silicon channel, gate metal or fixed charge, and the layer was put at the interface by hand. The potentials have no explicit long-range electrostatics. PET-MAD's energies favour large dipoles more than r²SCAN's do, so it probably exaggerates differences between layers. The slab's free faces can set its gap. The melt's height is fixed by an assumed volume for each oxide, which the added thickness mostly repeats.", "note": "This is one small glass. Its step scatters from glass to glass by 0.6 to 1.2 V, depending on the layer, so only the mean of many is a prediction. A state's shares are as the DFT code divides it among the atoms, and another division would give other shares.", "zero_of_the_shifts": "The blank only adds HfO₂ to HfO₂, which should shift nothing, yet its vacuum step lies 0.26 ± 0.05 V from that of the stack with no layer, for an unknown cause. So the zero of these shifts is unsure by about that much, and those from the blank were mostly more negative than the measured ones.", "threshold_shift_of_all_cells_V": {"mean": -0.662, "standard_error": 0.074, "cells": 127, "mean_from_the_stack_with_no_layer": -0.394}, "r2SCAN": {"vacuum_step_hafnia_less_silica_eV": -0.147, "slab_gap_eV": 2.988, "highest_filled_state_shares": {"Si": 0.0, "O": 0.95, "Hf": 0.05, "Li": 0.0, "In": 0.0}, "lowest_empty_state_shares": {"Si": 0.06, "O": 0.54, "Hf": 0.05, "Li": 0.05, "In": 0.31}, "threshold_shift_V": -1.945, "largest_force_left_eV_per_angstrom": 0.103, "dopants": {"In": {"effective_coordination_number": 4.67, "oxygen_bond_angstrom": 2.104, "share_of_its_oxygens_on_Si": 0.35, "share_of_its_oxygens_on_Hf": 0.71}, "Li": {"effective_coordination_number": 2.93, "oxygen_bond_angstrom": 1.93, "share_of_its_oxygens_on_Si": 0.83, "share_of_its_oxygens_on_Hf": 0.25}}, "Si_O_Si_bridges": 43, "oxygens_on_one_Si": 11, "O_O_bonds": 0}, "structure_from_the_learned_potentials": {"cell_angstrom": [10.5, 10.5, 28.0], "elements": "Si O Si Si Si O O O O Si O O Si O O O O O Si O O Si O O Si Si O Si O Si O O O O Si O O Si O Si O O O Si Si O Si Si Si O Si O O O Si O O O O O O O O Si O O O O O Si O O O Hf Hf Hf Hf Hf Hf O Hf O Hf O O O O O Hf Hf O O O O Hf O O O Hf O O O O O Hf O O O O Hf Hf Hf Hf O O O O O O O O Hf O Hf O O O Hf O O O O Hf O O O O Hf O Hf O O Hf O Li O O In O Li In In Li O O In O Li O O", "tags": "1111011000111011111000110010011000100100011110010011110001100100001101111212212111112121222112222111121212112122121122111121122111221122222212221111111111111111", "positions_angstrom": [[8.747, 8.525, 11.884], [9.122, 10.119, 12.002], [2.376, 0.156, 13.17], [2.436, 7.504, 9.411], [8.864, 7.868, 6.246], [10.234, 2.093, 11.543], [1.808, 6.675, 10.601], [5.533, 2.681, 6.584], [7.373, 4.471, 5.944], [2.384, 2.802, 8.799], [1.768, 9.53, 12.147], [9.126, 4.028, 10.176], [4.819, 4.383, 11.452], [10.433, 10.126, 8.474], [5.03, 0.095, 10.659], [8.614, 1.04, 9.758], [8.33, 8.335, 10.334], [3.201, 1.686, 9.657], [7.48, 7.622, 9.178], [9.747, 3.645, 5.295], [7.304, 3.575, 8.388], [9.928, 2.061, 5.675], [3.531, 10.081, 14.111], [10.151, 7.756, 12.068], [4.35, 5.27, 8.704], [6.373, 3.944, 7.094], [3.268, 8.97, 9.654], [0.784, 9.171, 7.462], [3.167, 4.187, 8.584], [1.937, 5.502, 12.148], [0.601, 4.649, 11.701], [6.188, 0.344, 5.565], [8.029, 0.079, 7.41], [1.421, 7.861, 8.148], [0.034, 3.501, 10.762], [2.064, 2.247, 7.336], [4.922, 0.519, 7.917], [7.431, 1.366, 14.062], [10.311, 8.581, 6.325], [8.949, 4.845, 6.076], [3.718, 6.763, 8.783], [1.98, 6.955, 12.998], [4.681, 8.058, 11.606], [8.405, 4.664, 8.908], [4.114, 1.44, 11.005], [1.906, 10.106, 6.779], [2.13, 1.106, 6.203], [8.928, 1.127, 11.433], [5.07, 1.144, 6.417], [5.334, 5.141, 7.435], [4.784, 8.965, 10.322], [3.061, 1.286, 12.212], [5.006, 2.75, 11.347], [7.618, 6.015, 9.375], [7.746, 10.481, 5.804], [3.649, 1.097, 5.619], [9.071, 6.394, 5.571], [5.264, 4.98, 10.014], [9.087, 3.887, 18.048], [9.815, 1.931, 7.304], [0.899, 1.515, 5.204], [5.672, 5.07, 12.669], [9.45, 4.824, 7.633], [9.256, 0.728, 8.243], [8.181, 7.773, 7.731], [7.981, 8.925, 5.365], [3.267, 4.761, 11.549], [7.856, 1.764, 12.485], [8.751, 1.072, 5.087], [1.012, 8.237, 12.8], [6.028, 8.44, 9.321], [1.004, 3.114, 9.54], [2.588, 7.984, 15.765], [7.029, 9.094, 22.483], [5.3, 6.5, 17.184], [8.779, 6.51, 21.385], [5.277, 1.258, 21.382], [3.386, 4.751, 18.871], [5.277, 6.507, 21.386], [8.614, 9.224, 18.562], [9.111, 2.232, 17.114], [1.756, 8.883, 19.107], [4.01, 9.313, 15.842], [5.218, 0.595, 19.255], [1.776, 10.388, 22.853], [3.168, 0.251, 17.018], [0.032, 5.101, 20.905], [4.264, 3.107, 18.15], [0.028, 9.096, 22.484], [1.777, 6.508, 21.389], [0.024, 10.35, 20.9], [7.032, 1.845, 17.29], [4.042, 8.309, 17.85], [3.526, 10.345, 20.898], [0.028, 3.844, 22.486], [7.029, 2.371, 21.094], [1.775, 2.694, 22.91], [7.184, 7.114, 16.894], [9.021, 7.55, 17.499], [3.262, 5.816, 17.141], [1.611, 3.725, 18.698], [8.779, 7.945, 22.911], [0.455, 3.008, 16.175], [5.277, 10.386, 22.855], [7.0, 0.159, 18.484], [0.029, 7.626, 21.094], [0.204, 6.286, 17.187], [8.801, 1.145, 15.066], [8.776, 10.387, 22.859], [3.451, 10.022, 18.881], [8.779, 1.258, 21.384], [3.528, 9.094, 22.483], [0.066, 10.12, 18.806], [1.778, 7.948, 22.913], [5.282, 7.702, 14.97], [1.818, 6.217, 19.299], [7.03, 10.344, 20.899], [3.527, 7.62, 21.097], [6.012, 9.812, 16.876], [9.057, 6.488, 19.223], [5.131, 6.003, 19.064], [5.292, 2.856, 16.434], [0.027, 2.378, 21.091], [10.327, 10.103, 15.422], [3.425, 2.624, 15.665], [7.029, 7.621, 21.095], [8.775, 5.136, 22.856], [1.918, 7.457, 17.595], [8.892, 1.171, 19.025], [1.23, 0.913, 14.097], [5.278, 2.694, 22.908], [3.524, 5.093, 20.903], [10.493, 5.02, 18.784], [0.311, 8.829, 17.142], [7.025, 5.095, 20.9], [3.527, 2.371, 21.095], [5.276, 5.136, 22.858], [3.526, 3.843, 22.486], [8.779, 2.695, 22.912], [1.775, 1.26, 21.38], [2.05, 4.762, 13.723], [5.278, 7.945, 22.909], [7.028, 3.842, 22.484], [1.778, 5.137, 22.865], [6.303, 4.342, 14.287], [6.549, 2.583, 14.686], [5.662, 4.756, 16.156], [2.111, 2.159, 17.393], [6.584, 0.014, 14.009], [6.426, 0.317, 8.92], [6.993, 8.918, 15.196], [5.718, 7.119, 12.99], [2.3, 6.322, 14.802], [0.092, 0.772, 17.128], [0.597, 8.782, 14.243], [1.67, 2.98, 14.502], [7.618, 7.992, 12.931], [3.328, 10.496, 8.527], [8.879, 8.799, 15.692], [1.805, 0.93, 19.208]]}, "structure_after_r2SCAN": {"cell_angstrom": [10.5, 10.5, 28.0], "elements": "Si O Si Si Si O O O O Si O O Si O O O O O Si O O Si O O Si Si O Si O Si O O O O Si O O Si O Si O O O Si Si O Si Si Si O Si O O O Si O O O O O O O O Si O O O O O Si O O O Hf Hf Hf Hf Hf Hf O Hf O Hf O O O O O Hf Hf O O O O Hf O O O Hf O O O O O Hf O O O O Hf Hf Hf Hf O O O O O O O O Hf O Hf O O O Hf O O O O Hf O O O O Hf O Hf O O Hf O Li O O In O Li In In Li O O In O Li O O", "tags": "1111011000111011111000110010011000100100011110010011110001100100001101111212212111112121222112222111121212112122121122111121122111221122222212221111111111111111", "positions_angstrom": [[8.86, 8.498, 11.828], [9.24, 10.088, 11.955], [2.492, 0.074, 13.09], [2.441, 7.5, 9.402], [8.864, 7.868, 6.246], [10.302, 2.067, 11.514], [1.823, 6.635, 10.563], [5.533, 2.681, 6.584], [7.373, 4.471, 5.944], [2.384, 2.802, 8.799], [1.88, 9.481, 12.029], [9.139, 4.019, 10.181], [4.87, 4.339, 11.407], [10.433, 10.126, 8.474], [5.055, 0.064, 10.626], [8.643, 1.042, 9.746], [8.398, 8.347, 10.286], [3.216, 1.688, 9.644], [7.507, 7.616, 9.18], [9.747, 3.645, 5.295], [7.304, 3.575, 8.388], [9.928, 2.061, 5.675], [3.682, 9.971, 13.963], [10.259, 7.724, 12.005], [4.35, 5.27, 8.704], [6.373, 3.944, 7.094], [3.287, 8.956, 9.643], [0.784, 9.171, 7.462], [3.167, 4.187, 8.584], [2.006, 5.429, 12.124], [0.64, 4.623, 11.691], [6.188, 0.344, 5.565], [8.029, 0.079, 7.41], [1.421, 7.861, 8.148], [0.054, 3.489, 10.752], [2.064, 2.247, 7.336], [4.922, 0.519, 7.917], [7.56, 1.272, 14.007], [10.311, 8.581, 6.325], [8.949, 4.845, 6.076], [3.718, 6.763, 8.783], [2.103, 6.888, 12.929], [4.729, 7.994, 11.565], [8.414, 4.654, 8.914], [4.167, 1.426, 10.962], [1.906, 10.106, 6.779], [2.13, 1.106, 6.203], [9.004, 1.093, 11.402], [5.07, 1.144, 6.417], [5.334, 5.141, 7.435], [4.803, 8.936, 10.31], [3.138, 1.275, 12.185], [5.092, 2.716, 11.272], [7.644, 6.012, 9.39], [7.746, 10.481, 5.804], [3.649, 1.097, 5.619], [9.071, 6.394, 5.571], [5.295, 4.988, 9.989], [9.28, 3.791, 17.944], [9.815, 1.931, 7.304], [0.899, 1.515, 5.204], [5.726, 5.01, 12.621], [9.45, 4.824, 7.633], [9.256, 0.728, 8.243], [8.181, 7.773, 7.731], [7.981, 8.925, 5.365], [3.303, 4.668, 11.474], [7.924, 1.712, 12.431], [8.751, 1.072, 5.087], [1.149, 8.179, 12.705], [6.062, 8.443, 9.306], [0.992, 3.114, 9.505], [2.776, 7.898, 15.648], [7.238, 8.947, 22.354], [5.491, 6.423, 17.072], [8.988, 6.363, 21.255], [5.486, 1.111, 21.252], [3.588, 4.65, 18.741], [5.486, 6.361, 21.256], [8.808, 9.117, 18.417], [9.296, 2.137, 17.032], [1.969, 8.772, 18.978], [4.195, 9.222, 15.701], [5.417, 0.482, 19.126], [1.985, 10.242, 22.723], [3.344, 0.14, 16.884], [0.241, 4.954, 20.776], [4.443, 2.989, 18.049], [0.237, 8.95, 22.355], [1.986, 6.361, 21.259], [0.233, 10.204, 20.771], [7.222, 1.755, 17.198], [4.255, 8.213, 17.709], [3.735, 10.199, 20.768], [0.237, 3.698, 22.357], [7.238, 2.224, 20.965], [1.984, 2.548, 22.78], [7.391, 7.011, 16.73], [9.22, 7.437, 17.365], [3.47, 5.715, 17.0], [1.811, 3.619, 18.555], [8.988, 7.799, 22.782], [0.623, 2.908, 16.067], [5.486, 10.24, 22.725], [7.202, 0.056, 18.374], [0.238, 7.48, 20.964], [0.412, 6.175, 17.043], [8.948, 1.044, 14.961], [8.985, 10.24, 22.729], [3.663, 9.908, 18.755], [8.988, 1.112, 21.254], [3.737, 8.947, 22.353], [0.268, 9.997, 18.689], [1.986, 7.801, 22.783], [5.448, 7.616, 14.877], [2.028, 6.102, 19.163], [7.239, 10.197, 20.769], [3.736, 7.474, 20.967], [6.211, 9.713, 16.775], [9.274, 6.387, 19.082], [5.332, 5.897, 18.936], [5.484, 2.774, 16.346], [0.236, 2.232, 20.962], [10.501, 10.028, 15.332], [3.623, 2.526, 15.541], [7.238, 7.474, 20.966], [8.984, 4.99, 22.726], [2.111, 7.358, 17.472], [9.102, 1.056, 18.91], [1.37, 0.823, 14.035], [5.487, 2.548, 22.779], [3.733, 4.947, 20.773], [10.705, 4.919, 18.651], [0.497, 8.721, 17.03], [7.234, 4.948, 20.771], [3.736, 2.225, 20.965], [5.485, 4.989, 22.729], [3.735, 3.696, 22.356], [8.988, 2.548, 22.782], [1.984, 1.113, 21.251], [2.161, 4.691, 13.673], [5.487, 7.799, 22.779], [7.237, 3.696, 22.354], [1.986, 4.991, 22.736], [6.48, 4.274, 14.207], [6.703, 2.506, 14.611], [5.864, 4.663, 16.062], [2.3, 2.038, 17.279], [6.708, -0.078, 13.948], [6.42, 0.186, 8.893], [7.185, 8.818, 15.115], [5.832, 7.06, 12.907], [2.472, 6.225, 14.749], [0.295, 0.678, 17.027], [0.806, 8.732, 14.154], [1.853, 2.885, 14.423], [7.73, 7.928, 12.85], [3.33, 10.48, 8.526], [9.089, 8.681, 15.534], [2.018, 0.812, 19.084]]}, "run_times": ["melt and quench of 2 cells with the learned potential PET-MAD, 64 runs (160 atoms): 4,083 to 8,524 s each on 4 vCPUs (AMD EPYC).", "r²SCAN relaxation, 127 runs (160 atoms): 105 to 904 s each on 16 vCPUs (AMD EPYC, Intel Xeon).", "HSE06 single point, 4 runs (160 atoms): 442 to 1,433 s each on 16 vCPUs (AMD EPYC, Intel Xeon)."]}